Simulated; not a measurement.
{"formula": "Rb2CO3", "space_group": "P2_1/c", "property": "the formation energy and the cohesive energy", "method": {"name": "the RPA on formation and cohesion, starting from the crystal as relaxed in r²SCAN", "program": "VASP 6.6.1", "as_run": ["VASP calculated the energy by the RPA, with exact exchange, on r²SCAN's orbitals, for the structure that r²SCAN relaxed, and moved no atom."], "by_quantity": ["formation energy: RPA"], "in_general": "Exact exchange plus correlation in the random-phase approximation (RPA), on r²SCAN's orbitals, for the relaxed crystal, its elements and most free atoms, without vibrations. It takes metals and magnets. In our tests it missed 41 measured formation enthalpies by 0.05 eV per atom on average, and r²SCAN by 0.07. Twelve light insulators' cohesive energies were 0.1 to 0.4 eV per atom below the measurements in Goldzak et al. (2022). VASP gives the exchange and correlation energies. In a second check, our DFT code repeats them for the crystal and most elements, but no free atom. Our own scripts combine and extrapolate runs with several cutoffs, k-meshes, boxes and frozen cores.", "caveats": ["In our tests the RPA bound most nonmagnetic oxides and fluorides too weakly, usually by under 0.1 eV per atom, and at worst by about 0.2.", "The error is judged from the changes with the k-mesh and from tests against a second program. It leaves out the RPA's own error.", "The RPA's orbitals, r²SCAN's and not PBEsol's, were chosen here partly because they matched measured energies and volumes slightly better, in tests that may have included this crystal."]}, "notes": ["VASP calculated the energy by the RPA, with exact exchange, on r²SCAN's orbitals, for the structure that r²SCAN relaxed, and moved no atom.", "The error is judged from the changes with the k-mesh and from tests against a second program. It leaves out the RPA's own error. Between two forms of one formula the elements cancel, which usually leaves an error of 0.01 to 0.025 eV per atom. The calculations went as far as 12 k-points for Rb₂CO₃, with reduced cutoffs on the finest mesh."], "structure": {"cell": {"a": 5.866, "b": 10.044, "c": 7.399, "beta": 98.32}, "sites": [["Rb", "4e", 0.2371, 0.2258, 0.474], ["Rb", "4e", 0.2596, 0.5824, 0.3102], ["C", "4e", 0.2521, 0.5823, 0.7401], ["O", "4e", 0.089, 0.6332, 0.8177], ["O", "4e", 0.2379, 0.0397, 0.1826], ["O", "4e", 0.4301, 0.6528, 0.7164]], "relaxed_in": "r²SCAN", "starting_structure": "a measured one from the Crystallography Open Database"}, "values": {"formation_energy_by_the_RPA_in_eV_per_atom": -1.9, "cohesive_energy_by_the_RPA_in_eV_per_atom": null}, "notes_on_the_results": {"notes": ["Formation energy by the RPA: −1.90 ± 0.03 eV per atom, from bcc Rb (space group Im-3m), graphite (space group P6_3/mmc) and O₂ molecules, whose energies were found beforehand. Solid Rb and C are as r²SCAN+rVV10 relaxed them.", "r²SCAN itself gives a formation energy of −1.885 eV per atom. In our tests the RPA bound most nonmagnetic oxides and fluorides too weakly, usually by under 0.1 eV per atom, and at worst by about 0.2.", "There is no cohesive energy by the RPA, since this set-up has no energy for a free atom of Rb. r²SCAN itself gives a cohesive energy of 4.82 eV per atom."], "on_the_method": {"uncertainty_of_the_calculation": {"formation energy": "0.03 eV per atom"}}}, "run_times": {"this_calculation": ["Choice of k-meshes: 2 s on 4 vCPUs (Intel Xeon).", "VASP, r²SCAN ground state, 4 runs (24 atoms): from 57 s (2 k-points) to 9.2 min (6×6×6 k-mesh) on 16 vCPUs, summing to 13 min.", "VASP, RPA@r²SCAN total energy with its ground state (24 atoms, 2 k-points, 540 eV cutoff, all bands, 360 eV response cutoff): 4.6 h on 32 vCPUs (AMD EPYC).", "VASP, RPA@r²SCAN total energy at reduced cutoffs with its ground state (24 atoms, 2 k-points, 400 eV cutoff, bands to 220 eV, 150 eV response cutoff): 8.0 min on 16 vCPUs (AMD EPYC).", "VASP, RPA@r²SCAN total energy at reduced cutoffs with its ground state, 2 runs (24 atoms, 400 eV cutoff, bands to 220 eV, 150 eV response cutoff): 28 min (6 k-points) and 2.1 h (12 k-points) on 32 vCPUs (AMD EPYC).", "Together these used 233 vCPU-hours."]}}